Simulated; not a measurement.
{"formula": "SbAs3Se6", "space_group": "P2_1/m", "property": "point defect", "of": {"defect": "interstitial Se"}, "method": {"name": "HSE06 supercell at one k-point, with the atoms held where r²SCAN+rVV10 left them after a search in PBEsol, and corrected for its size", "program": "VASP 6.6.1, with our DFT code for the band gap and the permittivities, and pydefect 0.10.1 for the correction", "known_error": "This sort of defect wasn't checked systematically, but donors' levels deeper than 0.1 eV were 0.3 eV from measured ones on average, and anion vacancies' 0.5 eV."}, "notes": ["Charges from +2 to −2 were calculated, in a supercell of 60 atoms whose images lie 11.4 Å apart. There, at one mean-value k-point, away from Γ, VASP relaxed 16 defect structures with PBEsol, and then, with r²SCAN+rVV10, the best at each charge that the defect held. A relaxation stops, often at its first step in the second functional, once it is predicted to gain under 4 meV more in the first or 8 meV in the second, and that gain is counted. One that runs out of steps may have up to 50 meV left. The size correction (after Kumagai and Oba) uses a static permittivity of 16 to 118 by axis.", "Only its likeliest places were calculated, so a lower one may have been missed. Only the nearest neighbours are listed, so longer bonds may be left out.", "The remaining notes are on the crystal's structure and ground state.", "Without spin–orbit coupling, a narrow gap in r²SCAN+rVV10 of a compound of Sb, Te, Hg or Tl can be too wide as well as too narrow."], "caution": "Some of these results are doubtful; see the notes after them.", "structure": {"cell": {"a": 11.642, "b": 3.809, "c": 12.126, "beta": 107.32}, "sites": [["Sb", "2e", 0.1679, 0.25, 0.4781], ["As", "2e", 0.3645, 0.25, 0.947], ["As", "2e", 0.5882, 0.25, 0.6299], ["As", "2e", 0.9143, 0.25, 0.1488], ["Se", "2e", 0.14, 0.25, 0.9928], ["Se", "2e", 0.2532, 0.25, 0.2959], ["Se", "2e", 0.5602, 0.25, 0.8944], ["Se", "2e", 0.6041, 0.25, 0.437], ["Se", "2e", 0.7385, 0.25, 0.2149], ["Se", "2e", 0.984, 0.25, 0.6312]], "relaxed_in": "r²SCAN+rVV10", "starting_structure": "a calculated one from the Alexandria database"}, "values": {"host_band_gap_eV": 0.94, "stable_charges": [2, 0, -2], "transition_levels": [{"charges": "+2/0", "above_valence_band_eV": 0.56, "below_conduction_band_eV": 0.38}, {"charges": "0/-2", "above_valence_band_eV": 0.83, "below_conduction_band_eV": 0.11}]}, "ground_state": {"method": "r²SCAN+rVV10", "program": "our DFT code", "energy_above_hull_meV_per_atom": 27, "magnetic_order": "none"}, "notes_on_the_results": {"notes": ["VASP then ran HSE06 on five of the defect's structures and on the perfect cell, with the atoms held. Those are the states that were stable in r²SCAN or might become so, and the hybrid hasn't tested any other charge. The valence-band top is the perfect cell's highest level, moved by r²SCAN's step from its k-point to the true top, and the gap of 0.9 eV is HSE06's by our DFT code. These values leave out spin–orbit coupling, which narrows the ground state's gap by 0.02 eV.", "As the Fermi level rises through the gap, the defect's charge goes from +2 to 0, then −2. (+2/0) lies 0.56 eV above the valence-band top and 0.38 eV below the conduction-band bottom. It takes more than one electron at once (negative U), and there the charge +1 lies 0.15 eV higher. (0/−2) lies 0.83 eV above the valence-band top and 0.11 eV below the conduction-band bottom. It takes more than one electron at once (negative U), and there the charge −1 lies 0.34 eV higher.", "Counting from the valence-band top, the study from r²SCAN+rVV10's energies, in the same gap, has (+2/0) at 0.52 eV; (0/−2) at 0.73 eV.", "At a charge of −2, it has 1 As at 2.39 Å and 2 Se at 2.82 to 2.91 Å. At a charge of 0, it has 1 Se at 2.32 Å and 1 As at 2.65 Å. At a charge of +2, it has 2 Se at 2.39 Å.", "That near the conduction-band bottom, and at so high a charge, (0/−2) may not lie in the gap at all, given the error of the correction for the cell's size."]}, "run_times": {"this_property": ["Our DFT code, r²SCAN single point (20 atoms, 18 k-points): 13 s on 4 vCPUs (AMD EPYC).", "Our DFT code, r²SCAN single point (20 atoms, 72 k-points): 13 s on 16 vCPUs (AMD EPYC).", "Our DFT code, r²SCAN single point with band energies, 3 runs (20 atoms, 48 k-points): from 11 s (bands at 24 k-points) to 31 s (bands at 92 k-points) on 16 vCPUs (AMD EPYC), summing to 55 s.", "Our DFT code, r²SCAN single point with band energies (20 atoms, 42 k-points, bands at 4 k-points): 30 s on 4 vCPUs (AMD EPYC).", "Our DFT code, HSE06 single point with band energies (20 atoms, 36 k-points, bands at 5 k-points): 81 min on 32 vCPUs (AMD EPYC).", "Our DFT code, r²SCAN DFPT Γ-point phonons, permittivity and Born charges with their ground state (20 atoms, 72 k-points, further k-points of its own for the field's response): 9.3 min on 16 vCPUs (AMD EPYC).", "Our DFT code, r²SCAN DFPT Γ-point phonons with their ground state (20 atoms, 320 k-points): 11 min on 16 vCPUs (AMD EPYC).", "pydefect, finite-size charge corrections, 19 runs: 2 to 5 s each on 4 vCPUs, summing to 56 s.", "Its runs, timed or not, include those on the perfect crystal, and the semilocal search for the defect's structures."]}}